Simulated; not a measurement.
{"formula": "Rh3Si", "space_group": "Pnma", "property": "electric field gradients and quadrupole couplings", "method": {"name": "r²SCAN", "program": "dft", "known_error": "In our tests on 74 crystals, 83 quadrupole couplings of various elements lay typically 10% from the measured ones, and within 25% four times in five, though small ones can be far off."}, "notes": ["The gradients are for atoms at rest. Vzz is the tensor's principal value of largest size. A site's number counts its element's sites in the structure's order."], "caution": "Some of these results are doubtful; see the notes after them.", "values": {"sites": {"Rh1": {"Vzz_1e21_V_per_m2": -2.93, "asymmetry": 0.48, "Vzz_axis": "along b"}, "Rh2": {"Vzz_1e21_V_per_m2": -4.52, "asymmetry": 0.02, "Vzz_axis": "at 32° to its shortest bond (to Si)"}, "Si": {"Vzz_1e21_V_per_m2": 3.74, "asymmetry": 0.15}}}, "structure": {"cell": {"a": 5.226, "b": 7.912, "c": 5.162}, "sites": [["Rh", "4c", -0.0008, 0.25, 0.0283], ["Rh", "8d", 0.1845, 0.0137, 0.6859], ["Si", "4c", 0.4595, 0.25, 0.9887]], "relaxed_in": "r²SCAN", "starting_structure": "a calculated one from the Alexandria database"}, "ground_state": {"method": "r²SCAN", "program": "dft", "energy_above_hull_meV_per_atom": 33, "magnetic_order": "none"}, "notes_on_the_results": {"notes": ["By Löwdin's projections, Rh1's d orbitals hold 8.32 electrons, and dxy + dx²−y² − (dxz + dyz)/2 − dz² is +0.03, with z along the axis of Vzz; Rh2's d orbitals hold 8.26 electrons, and dxy + dx²−y² − (dxz + dyz)/2 − dz² is −0.15, with z along the axis of Vzz. These counts move charge from anions to cations, so they compare only between sites with like neighbours, and to about 0.03 electron. A positive imbalance makes Vzz more positive, but uneven p orbitals, which aren't counted, often outweigh it.", "At Si, a coarser mesh of k-points may change the gradient by up to a quarter, or by 0.04 × 10²¹ V/m² where it is small."]}, "run_times": {"this_property": ["r²SCAN single point with electric field gradients, 2 runs (16 atoms): 11 s (392 k-points) and 28 s (864 k-points) on 16 vCPUs.", "r²SCAN single point (16 atoms, 392 k-points): 14 s on 16 vCPUs (AMD EPYC).", "Together these used 14 vCPU-minutes."]}}